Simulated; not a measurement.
{"formula": "La4CoBiSb", "space_group": "Cmcm", "property": "plasma frequency and Fermi velocity", "method": {"name": "r²SCAN+rVV10", "program": "The DFT code and BoltzTraP2 26.3.1", "known_error": "In our tests on 28 metals, its plasma frequencies missed the measured ones by 13% in the median and were mostly too high, most of all in the magnets Fe and FeSn, at 1.7 and 2.6 times the measured."}, "notes": ["BoltzTraP2 interpolated the bands from 606 irreducible k-points. The sums over the Fermi surface are at 300 K, without spin–orbit coupling. The plasma frequency is Drude's, unscreened. All electrons are taken to have one mean free path λ, which isn't calculated. Correlations that make electrons heavier are left out.", "The remaining notes are on the crystal's structure and ground state.", "r²SCAN puts the magnetic metals Cr, Fe and Co too low in energy beside many of their compounds, so one that has been made can seem unstable, most of all where that element is among its competing phases."], "structure": {"cell": {"a": 7.011, "b": 17.761, "c": 7.013}, "sites": [["La", "4c", 0, 0.0781, 0.25], ["La", "4c", 0, 0.4197, 0.25], ["La", "8d", 0.25, 0.25, 0], ["Co", "4c", 0, 0.2497, 0.25], ["Bi", "4c", 0, 0.6071, 0.25], ["Sb", "4c", 0, 0.8914, 0.25]], "relaxed_in": "r²SCAN+rVV10", "starting_structure": "a calculated one from the Alexandria database"}, "values": {"plasma_frequency_eV": 2.41, "rms_fermi_velocity_1e5_m_per_s": 3.14, "resistivity_times_mean_free_path_1e-16_ohm_m2": 29.8, "lowest_plasma_frequency_eV": 2.37, "highest_plasma_frequency_eV": 2.47, "resistivity_times_mean_free_path_along_best_axis_1e-16_ohm_m2": 26.8, "resistivity_times_mean_free_path_along_worst_axis_1e-16_ohm_m2": 32.2}, "ground_state": {"method": "r²SCAN+rVV10", "program": "dft", "energy_above_hull_meV_per_atom": 33, "magnetic_order": "none"}, "notes_on_the_results": {"notes": ["The plasma frequency is 2.47 eV along b, 2.40 along c and 2.37 along a, with a root mean square of 2.41. On their own k-mesh, these sums have 0.71 states per eV and atom at the Fermi level.", "The resistivity times λ is 26.8 × 10⁻¹⁶ Ω m² along b, 31.0 along c and 32.2 along a, with a harmonic mean of 29.8."]}, "run_times": {"this_property": ["r²SCAN+rVV10 single point with band energies, 7 runs (14 atoms, 120 k-points): from 22 s (bands at 42 k-points) to 73 s (bands at 320 k-points) on 16 vCPUs (AMD EPYC), summing to 5.6 min.", "BoltzTraP2, band interpolation and Boltzmann transport, 4 runs (14 atoms, 8 bands): from 2 s (42 irreducible k-points) to 4 s (606 irreducible k-points) on 4 vCPUs (Intel Xeon), summing to 11 s.", "Together these used 90 vCPU-minutes."]}}